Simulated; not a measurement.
{"formula": "LiCr(PO4)F", "space_group": "P-1", "property": "effective masses", "method": {"name": "r²SCAN+U without spin–orbit coupling or phonons, as the bare bands' conductivity masses, averaged over each edge's carriers at 300 K", "program": "The DFT code and BoltzTraP2 26.3.1"}, "notes": ["A carrier's mass is the harmonic mean over directions.", "The distance to the next band is the least at one k-point, among the states within 0.1 eV of the edge.", "A density-of-states mass is that of one band with both spins which would hold as many carriers.", "The moments are held in their order, which a real crystal may have lost at 300 K. Another order, even of nearly the same energy, can halve or double a heavy mass.", "Values are capped at 50 mₑ. A heavier mass is only rough, and the interpolation's noise can make it far too light.", "These masses can depend strongly on the U, and with the same U two codes differed by a quarter in one of our tests. Real carriers in such a crystal may hop as small polarons, which are left out.", "Coordinates of k are in the reciprocal axes of the conventional cell.", "The remaining notes are on the crystal's structure and ground state.", "In our tests on oxides, the gap in r²SCAN with a U missed measured ones by 0.5 eV on average, and was about as often too wide as too narrow.", "r²SCAN+U can choose the wrong magnetic order, or give one to a crystal that really has none."], "caution": "Some of these results are doubtful; see the notes after them.", "values": {"electron_mass_mₑ": 2.9, "electron_masses_by_direction_mₑ": {"along c": 1.0, "at 21° from the normal to the bc plane": 22, "at 16° from [1−10]": "over 50"}, "electron_density_of_states_mass_mₑ": 5.5, "effective_density_of_conduction_states_at_300_K_per_cm3": 3.2e+20, "conduction_bottom_at": "Γ", "distance_to_the_next_conduction_band_of_its_spin_eV": 0.46, "distance_to_the_conduction_bottom_of_the_other_spin_eV": 1.08, "hole_mass_mₑ": 3.5, "hole_masses_by_direction_mₑ": {"at 8° from b": 1.6, "at 18° from [111]": 4.6, "at 9° from [10−1]": "over 50"}, "hole_density_of_states_mass_mₑ": 4.2, "effective_density_of_valence_states_at_300_K_per_cm3": 2.1e+20, "valence_top_at": "zone-boundary point k = (0.5, −0.5, 0)", "distance_to_the_next_valence_band_of_its_spin_eV": 0.24, "distance_to_the_valence_top_of_the_other_spin_eV": 0.97}, "structure": {"cell": {"a": 5.122, "b": 5.272, "c": 7.129, "alpha": 106.96, "beta": 108.29, "gamma": 98.35}, "sites": [["Li", "2i", 0.2708, 0.6165, 0.195], ["Cr", "1a", 0, 0, 0], ["Cr", "1b", 0, 0, 0.5], ["P", "2i", 0.3215, 0.6422, 0.7612], ["O", "2i", 0.1151, 0.6628, 0.8827], ["O", "2i", 0.2541, 0.7859, 0.6022], ["O", "2i", 0.3098, 0.3385, 0.6563], ["O", "2i", 0.3702, 0.2399, 0.0767], ["F", "2i", 0.1272, 0.9349, 0.2639]], "relaxed_in": "r²SCAN+U (U = 1 eV on Cr)", "starting_structure": "a calculated one from the Materials Project"}, "ground_state": {"method": "r²SCAN+U", "program": "dft", "energy_above_hull_meV_per_atom": 0, "magnetic_order": "ferromagnetic", "kind_of_order_is_decided_in_this_method": false}, "notes_on_the_results": {"notes": ["Electrons, whose edge lies at Γ: 1.04 mₑ along c, 21.5 at 21° from the normal to the bc plane and 65 at 16° from [1−10], with a harmonic mean of 2.92. Their density-of-states mass, that of one band with both spins which would hold as many carriers as all their valleys do, is 5.49 mₑ. At the edge's own wavevector, the next band of its spin lies 0.94 eV higher. Among the states within 0.1 eV of the edge, that vertical distance falls to about 0.46 eV. The other spin's edge lies about 1.08 eV higher.", "Holes, whose edge lies at the zone-boundary point k = (0.5, −0.5, 0): 1.60 mₑ at 8° from b, 4.60 at 18° from [111] and 70 at 9° from [10−1], with a harmonic mean of 3.51. Their density-of-states mass, that of one band with both spins which would hold as many carriers as all their valleys do, is 4.18 mₑ. At the edge's own wavevector, the next band of its spin lies 0.42 eV lower. Among the states within 0.1 eV of the edge, that vertical distance falls to about 0.24 eV. The other spin's edge lies about 0.97 eV lower.", "The remaining notes are on the crystal's structure and ground state.", "The magnetic order is undecided, since the lowest states are too close to rank with confidence.", "The gap depends on the order: in r²SCAN+U and on the same k-points, another state, with opposed spins and no net moment, has a gap that is 0.26 eV wider."], "on_the_method": {"known_error": "We have no test on magnets or on bands as narrow as its holes', whose masses depend strongly on the functional and the U, and whose real carriers often hop as small polarons."}}, "run_times": {"this_property": ["r²SCAN+U single point with band energies, 5 runs (16 atoms, 288 k-points, spin-polarised): from 21 s (bands at 320 k-points) to 1.7 min (bands at 303 k-points) on 16 vCPUs, summing to 3.9 min.", "BoltzTraP2, band interpolation and Boltzmann transport (16 atoms, 4 bands, 701 irreducible k-points): 13 s on 4 vCPUs (AMD EPYC).", "Together these used 64 vCPU-minutes."]}}